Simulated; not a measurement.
{"formula": "Ce2WMoN6", "space_group": "P2_1/c", "property": "optical response and colour of a metal", "method": {"name": "r²SCAN", "program": "dft", "known_error": "In our tests on 21 metals, its reflectance near 633 nm missed the measured one by 4 percentage points in the median, but by 19 to 28 in copper, TiN and AuAl₂, and in an earlier test by 38 in VN."}, "notes": ["The spectrum is that of independent particles, without local fields or spin–orbit coupling. The free electrons' damping isn't calculated, but taken as 0.1 eV. The transitions between bands are smeared by 0.1 eV, and their lifetimes, which would smooth peaks and dips, are left out.", "A reflectance is a flat surface's at normal incidence, and the colour is that of its mirror reflection in daylight. They and ε are means over polarisations. The film is free-standing and has that mean ε, and the sunlight is AM1.5G. The sphere is far smaller than the wavelength, and a value for a range is a mean over photon energy.", "Correlation, which makes the electrons of a narrow f band heavier, is left out, so the real plasma energies are probably lower. r²SCAN misplaces the f levels of Ce, so the transitions from or to them are unreliable.", "The lowest plasmon is taken as the first energy at which ε₁ rises through zero with an ε₂ under 2, or under 5 if that zero is sharp. The strongest peak of energy loss can lie far higher. Over 8 eV ε₁ often grazes zero, so the plasmon can be many eV wide, and another zero could have counted. Its energy hasn't been tested against measurement.", "The remaining notes are on the crystal's structure and ground state.", "r²SCAN leaves the 4f electron of trivalent Ce at the Fermi level, which can make an insulator a metal. A partly filled 4f shell has several states in r²SCAN, and a calculation can end in one that is up to 0.1 eV per atom above the lowest."], "values": {"unscreened_plasma_energy_of_free_electrons_eV": 2.8, "least_unscreened_plasma_energy_over_polarisations_eV": 2.61, "polarisation_of_plasmon_and_onset": "in the direction in which the crystal conducts best", "lowest_plasmon_eV": 13.73, "interband_onset_eV": null, "reflectance_percent": {"450 nm": 42, "550 nm": 42, "633 nm": 42, "650 nm": 41}, "permittivity_at_633_nm": {"ε1": 9.0, "ε2": 13}, "interband_ε2": {"0.5 eV": 35, "0.75 eV": 23, "1 eV": 20, "1.25 eV": 15, "1.5 eV": 8.3, "2 eV": 14, "3 eV": 11, "5 eV": 7.1}, "colour_CIELAB": {"L*": 71, "a*": 0, "b*": 1, "C*": 1}, "sunlight_absorbed_by_an_opaque_piece_percent": 55, "daylight_through_a_10_nm_film_percent": 31, "width_of_hyperbolic_range_eV": 0.0, "absorption_of_a_small_sphere_in_water_um2_per_um3": {"400 to 700 nm": 14, "700 to 1350 nm": 7.8}, "mean_interband_ε2_from_800_to_2500_nm": 20}, "structure": {"cell": {"a": 5.509, "b": 5.599, "c": 9.593, "beta": 125.03}, "sites": [["Ce", "4e", 0.2468, 0.048, 0.7503], ["W", "2a", 0, 0, 0], ["Mo", "2d", 0.5, 0, 0.5], ["N", "4e", 0.1577, 0.2002, 0.4603], ["N", "4e", 0.2606, 0.6984, 0.46], ["N", "4e", 0.326, 0.0177, 0.2492]], "relaxed_in": "r²SCAN", "starting_structure": "a calculated one from the Alexandria database"}, "ground_state": {"method": "r²SCAN", "program": "dft", "energy_above_hull_meV_per_atom": 1, "magnetic_order": "none"}, "notes_on_the_results": {"notes": ["The free electrons' plasma energy is 2.80 eV (2.9 along b, 2.9 at 59° from c and 2.6 at 24° from a). The plasmon is given for light polarised in the direction in which the crystal conducts best. That polarisation's ε₁ first rises through zero at 0.92 eV, but with an ε₂ of 17 that is too damped to count as a plasmon. The lowest zero that is sharp, or has little loss, is the plasmon at 13.73 eV.", "Up to 8 eV, the mean ε₂ of the transitions between bands has a local peak of 14 at 2.1 eV. For light polarised in the direction in which the crystal conducts best, the ε₂ of the transitions between bands is already over 1 at 0.3 eV, the lowest energy that is looked at, so no onset is given. A clear window, in which it stays under 1 just above the plasmon, is looked for only where the plasmon lies under 5 eV.", "At 633 nm, depending on the polarisation, the reflectance runs from 40 to 44%, a contrast of 4 points.", "Between 0.5 and 5 eV, a small sphere of it in water absorbs with its most prominent peak at 1.40 eV, where its cross-section for each volume is 12 μm² per μm³ and ε is 0.06 + 9.1i for the polarisation that absorbs most. By 5 eV that cross-section has risen further, to 57. The sphere's plasmon needs ε₁ near −3.5 and a small ε₂.", "From 1.06 eV to 1.39 eV, ε₁ is negative for one polarisation and positive for another, and that is the widest of several such stretches. But to count as hyperbolic it has to be larger in size than ε₂ in both, and no such range is 0.05 eV wide. Within that stretch it comes nearest at 1.36 eV, where ε is −1.9 + 10i nearly perpendicular to the ab plane and 2.2 + 11i at 8° from a."]}, "run_times": {"this_property": ["r²SCAN single point with independent-particle optics (20 atoms, 240 k-points, 60-point k-mesh for the optics, 230 bands, k·p interpolation between the k-points): 38 s on 16 vCPUs (AMD EPYC)."]}}